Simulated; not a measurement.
{"formula": "C13H9MnNO5", "space_group": "Imma", "property": "surface energy and band edges", "of": {"face": "(1 0 0)", "terminations": ["C2.5O0.5N0.5H2.5 (out of C9ONH5), with 2 H at 1.46 Å, half a plane of Mn at 1.80 Å and 2 C at 2.39 Å beneath it as cut", "2 H, with half a plane of Mn at 0.34 Å, 2 C at 0.93 Å, 2 O at 1.01 Å, C6.5O0.5N0.5H2.5 (out of C9ONH5) at 2.13 Å and 2 O at 3.25 Å beneath it as cut"]}, "method": {"name": "r²SCAN+rVV10 on a slab", "program": "dft"}, "notes": ["The cut isn't flat, but goes round some atoms.", "The cut breaks 3.3 Mn–O (2.13 Å) bonds per nm², for the two new faces together.", "The slab's two sides differ, so its energy and stress are their means, and any pair of numbers is in the order of the terminations.", "The slab is bare and stoichiometric. A learned potential (PET-OMat) chose its cut.", "The remaining notes are on the crystal's structure and ground state.", "Without a U, the gap in r²SCAN+rVV10 of a compound with moments on an open d shell can be several times too narrow.", "r²SCAN+rVV10 can choose the wrong magnetic order, or give one to a crystal that really has none."], "caution": "Some of these results are doubtful; see the notes after them.", "structure": {"cell": {"a": 7.184, "b": 19.56, "c": 9.202}, "sites": [["N", "4e", 0, 0.25, 0.5176], ["H", "4e", 0, 0.25, 0.9331], ["H", "8h", 0, 0.1455, 0.5191], ["H", "8h", 0, 0.14, 0.7937], ["H", "16j", 0.2033, 0.0605, 0.455], ["Mn", "4c", 0.25, 0.25, 0.25], ["C", "4e", 0, 0.25, 0.8157], ["C", "8h", 0, 0.0678, 0.0483], ["C", "8h", 0, 0.1413, 0.0957], ["C", "8h", 0, 0.1897, 0.5889], ["C", "8h", 0, 0.1889, 0.7385], ["C", "16j", 0.1677, 0.0335, 0.0242], ["O", "4e", 0, 0.25, 0.3736], ["O", "16j", 0.156, 0.1699, 0.1118]], "relaxed_in": "r²SCAN+rVV10", "starting_structure": "a measured one from the Crystallography Open Database", "slab": {"atoms": 290, "thickness_A": 18.0, "surface_cell": {"a": 9.2, "b": 19.56, "gamma": 90.0}}}, "values": {"mean_surface_energy_J_per_m2": null, "ionisation_energy_eV": null, "electron_affinity_eV": null}, "ground_state": {"method": "r²SCAN+rVV10", "program": "dft", "energy_above_hull_meV_per_atom": 252, "magnetic_order": "antiferromagnetic"}, "notes_on_the_results": {"notes": ["As cut, the slab has an electric field inside, from a polar cut or from charge that passes between its sides, and it wasn't relaxed. Another termination of this face needn't have one. Such a field tilts a slab's levels, and makes its energy depend on its thickness. So its figures are unreliable, and none is given as a value."], "on_the_method": {"known_error": "None applies, since it gives no value."}}, "run_times": {"this_property": ["The learned potential PET-OMat, first guess at the structure, which DFT may not use (58 atoms): 18 s on 4 vCPUs (AMD EPYC).", "The learned potential PET-OMat, screening and relaxations of candidate slabs, 10 runs: from 9 s (at most 96 atoms) to 15 min (at most 200 atoms, 11 faces) on 16 vCPUs (AMD EPYC), summing to 56 min.", "r²SCAN+rVV10 single point, 23 runs (spin-polarised): from 15 s (58 atoms, 20 k-points) to 10 min (290 atoms, 6 k-points, cell with vacuum) on 16 vCPUs (AMD EPYC), summing to 76 min.", "r²SCAN+rVV10 single point, 4 runs (spin-polarised, cell with vacuum): from 8.1 min (290 atoms, 18 k-points) to 29 min (174 atoms, 64 k-points) on 32 vCPUs, summing to 66 min.", "r²SCAN+rVV10 relaxation in a fixed cell, 6 runs (spin-polarised, cell with vacuum): from 2.5 min (116 atoms, 4 k-points, 10 steps) to 20 min (174 atoms, 4 k-points, 23 steps) on 16 vCPUs (AMD EPYC), summing to 71 min.", "r²SCAN+rVV10 relaxation in a fixed cell (290 atoms, 8 k-points, spin-polarised, cell with vacuum, 21 steps): 17 min on 32 vCPUs (AMD EPYC).", "r²SCAN+rVV10 single point with band energies, 3 runs (spin-polarised): from 15 s (58 atoms, 16 k-points, bands at 1 k-point) to 19 min (290 atoms, 6 k-points, bands at 14 k-points, cell with vacuum) on 16 vCPUs (AMD EPYC), summing to 23 min.", "r²SCAN+rVV10 single point with band energies (290 atoms, 18 k-points, bands at 9 k-points, spin-polarised, cell with vacuum): 11 min on 32 vCPUs (AMD EPYC).", "HSE06 single point with band energies (58 atoms, 16 k-points, bands at 2 k-points, spin-polarised): 54 s on 32 vCPUs (AMD EPYC).", "HSE06 single point (116 atoms, 4 k-points, spin-polarised, cell with vacuum): 4.1 min on 16 vCPUs (AMD EPYC).", "HSE06 single point (174 atoms, 6 k-points, spin-polarised, cell with vacuum): 23 min on 32 vCPUs (Intel Xeon).", "Together these used 124 vCPU-hours.", "These runs were for 7 cuts of its faces together."]}}